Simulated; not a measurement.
{"formula": "C4H8N10O6", "space_group": "P-1", "property": "Bader charges", "method": {"name": "r²SCAN+rVV10, with Bader's analysis of the density", "program": "our DFT code", "known_error": "In our tests on over 100 crystals, our DFT code's and VASP's mean charges of an element differed by 0.01 e in the median, and by about 0.3 e at most, in perchlorates, where our DFT code's match a calculation with all the electrons."}, "notes": ["Sites are numbered by element in the order of the structure's list, and are given only where an element's atoms differ by 0.05 e or more.", "A Bader charge is not an oxidation state: in a salt it's usually smaller, and in an alloy it also counts how the atoms share the space.", "Our own script averages the atoms' charges, and gives any maximum of the density on a bond between two like atoms of a non-metal or metalloid to those atoms.", "The remaining notes are on the crystal's structure and ground state.", "In a crystal of molecules, the gap in r²SCAN+rVV10 was typically 35 to 45% narrower than by G₀W₀ in our tests."], "values": {"mean_charges_e": {"C": 0.79, "H": 0.5, "O": -0.5, "N": -0.42}, "charges_of_unlike_sites_e": {"C1": 0.71, "C2": 0.86, "C3": 0.51, "C4": 1.08, "H1": 0.52, "H2": 0.53, "H3": 0.5, "H4": 0.48, "H5": 0.48, "H6": 0.51, "H7": 0.52, "H8": 0.49, "O1": -0.48, "O2": -0.55, "O3": -0.34, "O4": -0.56, "O5": -0.53, "O6": -0.53, "N1": -0.04, "N2": 0.19, "N3": -0.48, "N4": 0.24, "N5": -0.72, "N6": -0.71, "N7": -1.16, "N8": -0.16, "N9": -1.16, "N10": -0.18}, "mean_basin_volumes_Å3": {"C": 7.5, "H": 2.7, "O": 14.8, "N": 11.9}}, "structure": {"cell": {"a": 7.334, "b": 8.425, "c": 9.801, "alpha": 72.76, "beta": 82.6, "gamma": 66.69}, "sites": [["C", "2i", 0.0195, 0.1595, 0.2238], ["C", "2i", 0.0386, 0.812, 0.6348], ["C", "2i", 0.0701, 0.7195, 0.9073], ["C", "2i", 0.2228, 0.5431, 0.9358], ["H", "2i", 0.2103, 0.6077, 0.3638], ["H", "2i", 0.2827, 0.4951, 0.233], ["H", "2i", 0.2809, 0.1187, 0.7051], ["H", "2i", 0.3432, 0.384, 0.4023], ["H", "2i", 0.4481, 0.5267, 0.3127], ["H", "2i", 0.4414, 0.1479, 0.7966], ["H", "2i", 0.4538, 0.9398, 0.8125], ["H", "2i", 0.4781, 0.9469, 0.3401], ["O", "2i", 0.0135, 0.2447, 0.86], ["O", "2i", 0.0389, 0.2407, 0.5641], ["O", "2i", 0.1766, 0.0329, 0.0598], ["O", "2i", 0.2669, 0.1656, 0.405], ["O", "2i", 0.3142, 0.7353, 0.4867], ["O", "2i", 0.3292, 0.8165, 0.6738], ["N", "2i", 0.0243, 0.205, 0.9895], ["N", "2i", 0.0905, 0.1998, 0.4486], ["N", "2i", 0.1625, 0.0154, 0.2015], ["N", "2i", 0.2351, 0.7861, 0.5939], ["N", "2i", 0.2922, 0.4393, 0.0657], ["N", "2i", 0.307, 0.4582, 0.8344], ["N", "2i", 0.3183, 0.5053, 0.3291], ["N", "2i", 0.4229, 0.2861, 0.0429], ["N", "2i", 0.4223, 0.0666, 0.7427], ["N", "2i", 0.4311, 0.2977, 0.9056]], "relaxed_in": "r²SCAN+rVV10", "starting_structure": "a measured one from the Crystallography Open Database"}, "ground_state": {"method": "r²SCAN+rVV10", "program": "our DFT code", "energy_above_hull_meV_per_atom": 534, "magnetic_order": "none"}, "notes_on_the_results": {"notes": ["The basins leave out 2% of the cell, where the density is under 0.001 electrons per bohr³.", "The remaining notes are on the crystal's structure and ground state.", "Another structure of this formula, in space group P2_1/c, made of separate C₄H₄O₄N₁₀ and H₂O groups, lies 147 meV per atom below the crystal."]}, "run_times": {"this_property": ["Our DFT code, r²SCAN+rVV10 single point with Bader charges (56 atoms, 80 k-points): 78 s on 16 vCPUs (Intel Xeon)."]}}